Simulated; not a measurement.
{"formula": "GdRh3B2", "space_group": "P6/mmm", "property": "Bader charges", "method": {"name": "r²SCAN, with Bader's analysis of the density", "program": "our DFT code", "known_error": "In our tests on over 100 crystals, our DFT code's and VASP's mean charges of an element differed by 0.01 e in the median, and by about 0.3 e at most, in perchlorates, where our DFT code's match a calculation with all the electrons."}, "notes": ["A Bader charge is not an oxidation state: in a salt it's usually smaller, and in an alloy it also counts how the atoms share the space.", "Our own script averages the atoms' charges, and gives any maximum of the density on a bond between two like atoms of a non-metal or metalloid to those atoms.", "Electrons between the atoms, as in an electride, count as an atom's unless the density has a maximum there.", "The remaining notes are on the crystal's structure and ground state.", "r²SCAN can choose the wrong magnetic order in a metal."], "structure": {"cell": {"a": 5.461, "c": 3.055}, "sites": [["Gd", "1a", 0, 0, 0], ["Rh", "3g", 0.5, 0, 0.5], ["B", "2c", "1/3", "2/3", 0]], "relaxed_in": "r²SCAN", "starting_structure": "a measured one from the Crystallography Open Database"}, "values": {"mean_charges_e": {"Gd": 1.52, "Rh": -0.45, "B": -0.09}, "mean_basin_volumes_Å3": {"Gd": 15.9, "Rh": 15.8, "B": 7.8}}, "ground_state": {"method": "r²SCAN", "program": "our DFT code", "energy_above_hull_meV_per_atom": 2, "magnetic_order": "ferromagnetic"}, "run_times": {"this_property": ["Our DFT code, r²SCAN single point with Bader charges (6 atoms, 1,600 k-points, spin-polarised): 81 s on 4 vCPUs (AMD EPYC)."]}}